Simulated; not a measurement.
{"formula": "Rb2Mg(SeO3)2", "space_group": "R-3m", "property": "effective masses", "method": {"name": "r²SCAN without spin–orbit coupling or phonons, as the bare bands' conductivity masses, averaged over each edge's carriers at 300 K", "program": "The DFT code and BoltzTraP2 26.3.1", "known_error": "We have no test on bands as narrow as its holes', whose masses depend strongly on the functional, and whose real carriers often hop as small polarons, while in our tests the electrons' masses of 12 semiconductors were 8% off HSE06's."}, "notes": ["A carrier's mass is the harmonic mean over directions.", "The distance to the next band is the least at one k-point, among the states within 0.1 eV of the edge.", "Coordinates of k are in the reciprocal axes of the conventional cell.", "The remaining notes are on the crystal's structure and ground state.", "The gap in r²SCAN is typically 20 to 30% too narrow, by our tests."], "values": {"electron_mass_mₑ": 2.6, "electron_masses_by_direction_mₑ": {"in the ab plane": 1.8, "along c": 16}, "electron_density_of_states_mass_mₑ": 8.5, "effective_density_of_conduction_states_at_300_K_per_cm3": 6.3e+20, "conduction_bottom_at": "near k = (0.32, 0.33, 0.02)", "distance_to_the_next_conduction_band_eV": 0.26, "hole_mass_mₑ": 5.8, "hole_masses_by_direction_mₑ": {"in the ab plane": 6.9, "along c": 4.4}, "hole_density_of_states_mass_mₑ": 15, "effective_density_of_valence_states_at_300_K_per_cm3": 1.4e+21, "valence_top_at": "zone-boundary point k = (0, 0.5, 1)", "distance_to_the_next_valence_band_eV": 0.06}, "structure": {"cell": {"a": 5.579, "c": 19.434}, "sites": [["Rb", "6c", 0, 0, 0.1952], ["Mg", "3a", 0, 0, 0], ["Se", "6c", 0, 0, 0.3659], ["O", "18h", 0.16, 0.84, 0.5976]], "relaxed_in": "r²SCAN", "starting_structure": "a calculated one, made by putting other elements into a structure from the Materials Project or the Crystallography Open Database and relaxing it with the learned potential PET-OMat"}, "ground_state": {"method": "r²SCAN", "program": "dft", "energy_above_hull_meV_per_atom": 0, "magnetic_order": "none"}, "run_times": {"this_property": ["r²SCAN single point with band energies, 2 runs (11 atoms, 4×4×4 k-mesh): 5 s (bands at 2 k-points) and 12 s (bands at 40 k-points) on 4 vCPUs.", "r²SCAN single point with band energies, 4 runs (11 atoms, 4×4×4 k-mesh): from 7 s (bands at 259 k-points) to 11 s (bands at 320 k-points) on 16 vCPUs, summing to 35 s.", "BoltzTraP2, band interpolation and Boltzmann transport (11 atoms, 6 bands, 524 irreducible k-points): 8 s on 4 vCPUs (AMD EPYC).", "Together these used 11 vCPU-minutes."]}}